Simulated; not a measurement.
{"formula": "SrAl2SiO3N2", "space_group": "P2_12_12_1", "property": "refractive index and optical absorption", "method": {"name": "r²SCAN by independent particles, moved to HSE06's gap, without excitons, local fields, phonons or spin–orbit coupling", "program": "dft", "known_error": "In our tests on 54 crystals with direct gaps over 1.2 eV, it missed the refractive index measured below the gap by 3% on average, while Abbe numbers were about a quarter too high, and absorption near the edge was often only half the measured."}, "notes": ["The remaining notes are on the crystal's structure and ground state.", "The gap in r²SCAN is typically 20 to 30% too narrow, by our tests."], "values": {"refractive_index_at_long_wavelengths": 1.78, "electronic_permittivity": 3.17, "refractive_index_at_589_nm": 1.8, "refractive_index_at_589_nm_by_polarisation": {"along a": 1.81, "along b": 1.8, "along c": 1.8}, "birefringence_at_long_wavelengths": 0.011, "birefringence_at_589_nm": 0.011, "abbe_number": 51, "onset_of_direct_absorption_at_1_per_μm_eV": 6.27, "onset_above_band_gap_eV": 0.98, "onset_of_direct_absorption_at_10_per_μm_eV": 6.88, "direct_absorption_at_589_nm_per_μm": 0, "efficiency_of_an_ideal_solar_cell_0.5_μm_thick_by_direct_absorption_percent": 0.0}, "structure": {"cell": {"a": 4.934, "b": 8.066, "c": 11.311}, "sites": [["Sr", "4a", 0.0155, 0.0429, 0.164], ["Al", "4a", 0.0032, 0.1632, 0.8382], ["Al", "4a", 0.0143, 0.4715, 0.0427], ["Si", "4a", 0.0031, 0.2979, 0.5747], ["O", "4a", 0.0452, 0.3466, 0.9169], ["O", "4a", 0.1276, 0.2084, 0.6955], ["O", "4a", 0.1517, 0.3689, 0.1679], ["N", "4a", 0.169, 0.9804, 0.9044], ["N", "4a", 0.21, 0.6565, 0.9922]], "relaxed_in": "r²SCAN", "starting_structure": "a calculated one from the Materials Project"}, "ground_state": {"method": "r²SCAN", "program": "dft", "energy_above_hull_meV_per_atom": 3, "magnetic_order": "none"}, "notes_on_the_results": {"notes": ["Every transition is moved up by 0.83 eV, which makes the least direct gap 5.29 eV, as in HSE06. That is also its band gap.", "The transition across r²SCAN's least direct gap, at Γ, is forbidden or nearly so: its Kane energy 2|p|²/m is under 0.01 eV. The first transition at that point whose mean Kane energy is 1 eV or more lies 0.97 eV higher.", "Direct absorption that is under 1 per μm, but can still matter in a thick piece, begins at the least direct gap of 5.29 eV.", "Some polarisation reaches 1 per μm at 5.90 eV, and at 6.54 eV all of them do, a spread of 0.64 eV. By axis, it is first reached at 5.90 eV along a, 6.26 eV along b and 6.54 eV along c.", "Up to 12 eV, the mean ε₂, smoothed, has a peak of 3.8 at 8.8 eV.", "The onsets share the error of HSE06's gap. In our tests on crystals other than halides to which it gave 4 to 6 eV, HSE06 missed 14 measured band gaps by 0.4 eV on average, nearly always too narrow, and 28 edges of absorption by as much, either way."]}, "run_times": {"this_property": ["HSE06 single point (36 atoms, 18 k-points): 28 s on 16 vCPUs (AMD EPYC).", "r²SCAN single point with independent-particle optics, 2 runs (36 atoms, 36 k-points): 51 s (1 k-point for the optics, 80 empty bands) and 11 min (120 empty bands) on 4 vCPUs (AMD EPYC).", "Together these used 55 vCPU-minutes."]}}